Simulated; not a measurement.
{"formula": "Zn3Al2Te6", "space_group": "R3", "property": "electronic permittivity and Born charges", "method": {"name": "HSE06 perturbation theory, with the ions held, on the structure from r²SCAN+rVV10", "program": "dft", "known_error": "In our tests of HSE06 on 19 crystals without moments, the electronic permittivity was typically 2% from the measured one, and at worst 35% too low."}, "notes": ["The indices and the reflectance, at normal incidence, hold well below the gap and above the vibrations, and the polarisability is by Clausius and Mossotti's relation. A single permittivity is a mean over directions, and the single index and the reflectance follow from the mean electronic permittivity. The principal indices are listed lowest first, and the birefringence is their spread.", "Tensors have x along a and y in the plane of a and b, and a Born tensor is that of the atom at its site's listed position, with a row for each direction of the field. An element's sites are numbered in the structure's order.", "The structure's stability wasn't tested in HSE06.", "The values leave out spin–orbit coupling.", "The remaining notes are on the crystal's structure and ground state.", "The gap in r²SCAN+rVV10 is typically 20 to 30% too narrow, by our tests.", "With spin–orbit coupling a gap in r²SCAN+rVV10 is usually too narrow, so it needn't be nearer the real one than the gap without."], "caution": "Some of these results are doubtful; see the notes after them.", "values": {"electronic_permittivity": 7.11, "refractive_index": 2.67, "principal_refractive_indices": [2.651, 2.651, 2.694], "birefringence": 0.043, "reflectance_below_the_gap": 0.206, "electronic_polarisability_Å3_per_formula_unit": 52.4, "electronic_permittivity_tensor": [[7.03, 0, 0], [0, 7.03, 0], [0, 0, 7.26]], "born_charges_e": [{"site": "Zn", "mean": 1.96, "tensor": [[1.96, -0.03, 0.24], [-0.04, 1.93, 0.05], [0.16, -0.21, 2.0]]}, {"site": "Al1", "mean": 2.41, "tensor": [[2.32, 0.48, 0], [-0.48, 2.32, 0], [0, 0, 2.6]]}, {"site": "Al2", "mean": 2.42, "tensor": [[2.34, -0.49, 0], [0.49, 2.34, 0], [0, 0, 2.58]]}, {"site": "Te1", "mean": -1.97, "tensor": [[-1.86, -0.01, 0], [0.01, -1.86, 0], [0, 0, -2.19]]}, {"site": "Te2", "mean": -2.03, "tensor": [[-1.96, 0.03, 0], [-0.03, -1.96, 0], [0, 0, -2.19]]}, {"site": "Te3", "mean": -1.69, "tensor": [[-1.96, -0.04, 0], [0.04, -1.96, 0], [0, 0, -1.15]]}, {"site": "Te4", "mean": -1.67, "tensor": [[-1.87, 0.54, 0.11], [0.53, -1.27, 0.38], [0.21, 0.4, -1.88]]}]}, "structure": {"cell": {"a": 7.369, "c": 20.896}, "sites": [["Zn", "9b", 0.0055, 0.3155, 0], ["Al", "3a", 0, 0, 0.1639], ["Al", "3a", 0, 0, 0.4994], ["Te", "3a", 0, 0, 0.2908], ["Te", "3a", 0, 0, 0.6264], ["Te", "3a", 0, 0, 0.9464], ["Te", "9b", 0.0126, 0.3449, 0.4595]], "relaxed_in": "r²SCAN+rVV10", "starting_structure": "a calculated one, made by putting other elements into a structure from the Materials Project or the Crystallography Open Database and relaxing it with the learned potential PET-OMat"}, "ground_state": {"method": "r²SCAN+rVV10", "program": "dft", "energy_above_hull_meV_per_atom": 19, "magnetic_order": "none"}, "notes_on_the_results": {"notes": ["Those differ slightly, which adds to the error of any difference between the runs, and can by itself fail a check.", "The field's first k-mesh was too coarse, so HSE06's response is from a finer one."]}, "run_times": {"this_property": ["HSE06 single point (11 atoms, 16 k-points): 12 s on 16 vCPUs (AMD EPYC).", "HSE06 DFPT permittivity and Born charges with their ground state (11 atoms, 16 k-points): 12 min on 16 vCPUs (AMD EPYC).", "r²SCAN DFPT permittivity and Born charges with their ground state (11 atoms, 16 k-points): 2.1 min on 4 vCPUs (AMD EPYC).", "r²SCAN DFPT permittivity and Born charges with their ground state (11 atoms, 4×4×4 k-mesh, further k-points of its own for the field's response): 49 s on 16 vCPUs (AMD EPYC).", "HSE06 DFPT permittivity and Born charges with their ground state (11 atoms, 4×4×4 k-mesh, further k-points of its own for the field's response): 2.0 min on 32 vCPUs (AMD EPYC).", "Together these used 4.6 vCPU-hours."]}}